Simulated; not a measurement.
{"formula": "TiPdZn", "space_group": "P4/nmm", "property": "Bader charges", "method": {"name": "r²SCAN, with Bader's analysis of an all-electron density by linearised augmented plane waves (LAPW), on the structure that was relaxed by PAW", "program": "The DFT code, after a first analysis in the DFT code", "known_error": "LAPW is used since a first analysis by PAW showed a very flat density between the atoms. There a small change of the density can create, remove or multiply the electrons outside the atoms, and the DFT code warns that even a small error or strain can change an atom's charge by over 1 e. We give no figure for LAPW's own error, and these values are for one functional, one volume and one k-mesh, and for its default basis. A larger basis can still change or remove a faint maximum."}, "notes": ["A Bader charge is not an oxidation state: in a salt it's usually smaller, and in an alloy it also counts how the atoms share the space.", "Our own script averages the atoms' charges, and gives any maximum of the density on a bond between two like atoms of a non-metal or metalloid to those atoms.", "Electrons between the atoms, as in an electride, count as an atom's unless the density has a maximum there."], "caution": "The crystal's structure or ground state is in some doubt; see the notes after the results.", "structure": {"origin_choice": 2, "cell": {"a": 3.139, "c": 9.072}, "sites": [["Ti", "2c", 0.25, 0.25, 0.0945], ["Pd", "2c", 0.25, 0.25, 0.7368], ["Zn", "2c", 0.25, 0.25, 0.4236]], "relaxed_in": "r²SCAN", "starting_structure": "a calculated one from the Open Quantum Materials Database"}, "values": {"mean_charges_e": {"Ti": 0.9, "Pd": -1.05, "Zn": 0.23}, "mean_basin_volumes_Å3": {"Ti": 12.4, "Pd": 19.3, "Zn": 12.6}, "electrons_outside_the_atoms_per_formula_unit": 0.07}, "ground_state": {"method": "r²SCAN", "program": "dft", "energy_above_hull_meV_per_atom": 49, "magnetic_order": "none"}, "notes_on_the_results": {"notes": ["The density has maxima away from the nuclei, whose 0.07 electrons per formula unit belong to no atom.", "Those maxima are faint: on the way to a nearby nucleus the density falls by at most 0.29%. The charges of a formula unit's atoms add up to the electrons outside the atoms, and so depend on them too.", "A run by PAW on the same build, with a cutoff of 700 eV, has 0.07 electrons per formula unit outside the atoms, and the same charges within 0.01 e.", "The remaining notes are on the crystal's structure and ground state.", "The crystal lies 49 meV per atom above another structure of this formula, one built by analogy with a form of TiPtAl, in space group P6_3/mmc."]}, "run_times": {"this_property": ["r²SCAN single point with Bader charges (6 atoms, 968 k-points): 19 s on 4 vCPUs (Intel Xeon).", "r²SCAN all-electron LAPW single point with Bader charges (6 atoms, 968 k-points): 83 s on 4 vCPUs (Intel Xeon).", "r²SCAN single point with Bader charges (6 atoms, 968 k-points, 700 eV cutoff): 19 s on 4 vCPUs (Intel Xeon).", "Together these used 8.1 vCPU-minutes."]}}